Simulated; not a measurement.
{"series": "Core levels after adsorption of SiCl4 on monoclinic HfO₂(-111)", "what_changes": "how the surface is ended", "about": "These values are gathered from the members' own records, and the series may have further members that aren't given here. A pair of members is compared in the methods that have both. The methods disagree on it if two put it in opposite orders, each by more than any stated margin, and it's otherwise too close to tell if one is within that margin. Signs are counted likewise. A percentage is null where the mean size is within the margin. Agreement between methods doesn't show that they're right.", "quantities": [{"quantity": "Si 2p3/2 binding energy from the clean face's vacuum level, in eV", "methods_and_checks": ["Plane-wave PAW DFT in VASP 6.6.1, as the difference of total energies with and without a core hole, corrected on a surface for the hole's periodic images. Each functional takes the same structure, which r²SCAN+rVV10 in our DFT code relaxed, mostly from a learned potential's proposal. Each element's binding energies are tied to one measured line, so the functionals' agreement on their size shows little, and it's their changes between members that test them. The runs have a frozen core, and on our test molecules r²SCAN's 2p shifts of Al, Si, P and S were on average 6 to 7% larger than all-electron PySCF's, by up to 0.6 eV, and some metals' were off by as large a share or more. A small shift whose initial- and final-state parts nearly cancel can be off by a larger one. A member with unlike atoms of an element gives the sort that its note names. Unless the quantity names an element, that atom can be of another element from one member to the next, as the one that binds comes first. Outside metals each face has its own zero, its vacuum level, so a change of binding energy between faces includes that of their potentials, and spectra wouldn't show it as it stands. Members can differ in their site and coverage, and their own records have the known errors."], "members": [{"member": "bare monoclinic HfO₂(-111)", "note": "2p3/2 of Si in SiCl4, bonded to 4 Cl, and to O of the surface; its sort is unchecked against measurements", "r²SCAN": 108.35, "HSE06": 108.46, "PBEsol": 108.1}, {"member": "hydroxylated monoclinic HfO₂(-111), with 2.3 terminal OH and 2.3 bridging OH per nm²", "note": "2p3/2 of Si in SiCl4, bonded to 4 Cl, and to O of the surface; its own record has a doubt; its sort is unchecked against measurements", "r²SCAN": 108.86, "HSE06": 108.98, "PBEsol": 108.58}], "agreement": {"margin": 0.1, "all methods": {"on_each_member's_sign": {"agree": 2, "disagree": 0}, "on_each_pair's_order": {"agree": 1, "disagree": 0}}, "HSE06 against r²SCAN": {"on_each_member's_sign": {"agree": 2, "disagree": 0}, "on_each_pair's_order": {"agree": 1, "disagree": 0}, "mean_difference": 0.115, "mean_absolute_difference_as_percent_of_the_mean_size": 0.1, "mean_absolute_difference_in_changes_between_members_as_percent_of_their_mean_size": 2.0}, "PBEsol against r²SCAN": {"on_each_member's_sign": {"agree": 2, "disagree": 0}, "on_each_pair's_order": {"agree": 1, "disagree": 0}, "mean_difference": -0.265, "mean_absolute_difference_as_percent_of_the_mean_size": 0.2, "mean_absolute_difference_in_changes_between_members_as_percent_of_their_mean_size": 5.9}}}, {"quantity": "shift from free SiCl4's Si bonded to 4 Cl, in eV", "methods_and_checks": ["Plane-wave PAW DFT in VASP 6.6.1, as the difference of total energies with and without a core hole, corrected on a surface for the hole's periodic images. Each functional takes the same structure, which r²SCAN+rVV10 in our DFT code relaxed, mostly from a learned potential's proposal. Each element's binding energies are tied to one measured line, so the functionals' agreement on their size shows little, and it's their changes between members that test them. The runs have a frozen core, and on our test molecules r²SCAN's 2p shifts of Al, Si, P and S were on average 6 to 7% larger than all-electron PySCF's, by up to 0.6 eV, and some metals' were off by as large a share or more. A small shift whose initial- and final-state parts nearly cancel can be off by a larger one. A member with unlike atoms of an element gives the sort that its note names. Unless the quantity names an element, that atom can be of another element from one member to the next, as the one that binds comes first. Outside metals each face has its own zero, its vacuum level, so a change of binding energy between faces includes that of their potentials, and spectra wouldn't show it as it stands. Members can differ in their site and coverage, and their own records have the known errors."], "members": [{"member": "bare monoclinic HfO₂(-111)", "note": "2p3/2 of Si in SiCl4, bonded to 4 Cl, and to O of the surface; counted from free SiCl4's Si bonded to 4 Cl; its sort is unchecked against measurements", "r²SCAN": -1.85, "HSE06": -1.81, "PBEsol": -1.88}, {"member": "hydroxylated monoclinic HfO₂(-111), with 2.3 terminal OH and 2.3 bridging OH per nm²", "note": "2p3/2 of Si in SiCl4, bonded to 4 Cl, and to O of the surface; counted from free SiCl4's Si bonded to 4 Cl; its own record has a doubt; its sort is unchecked against measurements", "r²SCAN": -1.34, "HSE06": -1.3, "PBEsol": -1.4}], "agreement": {"margin": 0.1, "all methods": {"on_each_member's_sign": {"agree": 2, "disagree": 0}, "on_each_pair's_order": {"agree": 1, "disagree": 0}}, "HSE06 against r²SCAN": {"on_each_member's_sign": {"agree": 2, "disagree": 0}, "on_each_pair's_order": {"agree": 1, "disagree": 0}, "mean_difference": 0.04, "mean_absolute_difference_as_percent_of_the_mean_size": 2.5, "mean_absolute_difference_in_changes_between_members_as_percent_of_their_mean_size": 0.0}, "PBEsol against r²SCAN": {"on_each_member's_sign": {"agree": 2, "disagree": 0}, "on_each_pair's_order": {"agree": 1, "disagree": 0}, "mean_difference": -0.045, "mean_absolute_difference_as_percent_of_the_mean_size": 2.8, "mean_absolute_difference_in_changes_between_members_as_percent_of_their_mean_size": 5.9}}}, {"quantity": "Cl 2p3/2 binding energy from the clean face's vacuum level, in eV", "methods_and_checks": ["Plane-wave PAW DFT in VASP 6.6.1, as the difference of total energies with and without a core hole, corrected on a surface for the hole's periodic images. Each functional takes the same structure, which r²SCAN+rVV10 in our DFT code relaxed, mostly from a learned potential's proposal. Each element's binding energies are tied to one measured line, so the functionals' agreement on their size shows little, and it's their changes between members that test them. The runs have a frozen core, and on our test molecules r²SCAN's 2p shifts of Al, Si, P and S were on average 6 to 7% larger than all-electron PySCF's, by up to 0.6 eV, and some metals' were off by as large a share or more. A small shift whose initial- and final-state parts nearly cancel can be off by a larger one. A member with unlike atoms of an element gives the sort that its note names. Unless the quantity names an element, that atom can be of another element from one member to the next, as the one that binds comes first. Outside metals each face has its own zero, its vacuum level, so a change of binding energy between faces includes that of their potentials, and spectra wouldn't show it as it stands. Members can differ in their site and coverage, and their own records have the known errors."], "members": [{"member": "bare monoclinic HfO₂(-111)", "note": "2p3/2 of Cl in SiCl4, bonded to Si, and to Hf of the surface; its sort is unchecked against measurements", "r²SCAN": 204.44, "HSE06": 204.43, "PBEsol": 204.43}, {"member": "hydroxylated monoclinic HfO₂(-111), with 2.3 terminal OH and 2.3 bridging OH per nm²", "note": "2p3/2 of Cl in SiCl4, bonded to Si, and to Hf of the surface; the mean of 1 at 204.16 and 1 at 204.93 in r²SCAN; its own record has a doubt; its sort is unchecked against measurements", "r²SCAN": 204.54, "HSE06": 204.55, "PBEsol": 204.52}], "agreement": {"margin": 0.1, "all methods": {"on_each_member's_sign": {"agree": 2, "disagree": 0}, "on_each_pair's_order": {"agree": 0, "disagree": 0, "too_close_to_tell": 1}}, "HSE06 against r²SCAN": {"on_each_member's_sign": {"agree": 2, "disagree": 0}, "on_each_pair's_order": {"agree": 0, "disagree": 0, "too_close_to_tell": 1}, "mean_difference": 0.0, "mean_absolute_difference_as_percent_of_the_mean_size": 0.0, "mean_absolute_difference_in_changes_between_members_as_percent_of_their_mean_size": null}, "PBEsol against r²SCAN": {"on_each_member's_sign": {"agree": 2, "disagree": 0}, "on_each_pair's_order": {"agree": 0, "disagree": 0, "too_close_to_tell": 1}, "mean_difference": -0.015, "mean_absolute_difference_as_percent_of_the_mean_size": 0.0, "mean_absolute_difference_in_changes_between_members_as_percent_of_their_mean_size": null}}}, {"quantity": "shift from free SiCl4's Cl bonded to Si, in eV", "methods_and_checks": ["Plane-wave PAW DFT in VASP 6.6.1, as the difference of total energies with and without a core hole, corrected on a surface for the hole's periodic images. Each functional takes the same structure, which r²SCAN+rVV10 in our DFT code relaxed, mostly from a learned potential's proposal. Each element's binding energies are tied to one measured line, so the functionals' agreement on their size shows little, and it's their changes between members that test them. The runs have a frozen core, and on our test molecules r²SCAN's 2p shifts of Al, Si, P and S were on average 6 to 7% larger than all-electron PySCF's, by up to 0.6 eV, and some metals' were off by as large a share or more. A small shift whose initial- and final-state parts nearly cancel can be off by a larger one. A member with unlike atoms of an element gives the sort that its note names. Unless the quantity names an element, that atom can be of another element from one member to the next, as the one that binds comes first. Outside metals each face has its own zero, its vacuum level, so a change of binding energy between faces includes that of their potentials, and spectra wouldn't show it as it stands. Members can differ in their site and coverage, and their own records have the known errors."], "members": [{"member": "bare monoclinic HfO₂(-111)", "note": "2p3/2 of Cl in SiCl4, bonded to Si, and to Hf of the surface; counted from free SiCl4's Cl bonded to Si; its sort is unchecked against measurements", "r²SCAN": -2.27, "HSE06": -2.29, "PBEsol": -2.27}, {"member": "hydroxylated monoclinic HfO₂(-111), with 2.3 terminal OH and 2.3 bridging OH per nm²", "note": "2p3/2 of Cl in SiCl4, bonded to Si, and to Hf of the surface; the mean of 1 at -2.56 and 1 at -1.79 in r²SCAN; counted from free SiCl4's Cl bonded to Si; its own record has a doubt; its sort is unchecked against measurements", "r²SCAN": -2.17, "HSE06": -2.17, "PBEsol": -2.18}], "agreement": {"margin": 0.1, "all methods": {"on_each_member's_sign": {"agree": 2, "disagree": 0}, "on_each_pair's_order": {"agree": 0, "disagree": 0, "too_close_to_tell": 1}}, "HSE06 against r²SCAN": {"on_each_member's_sign": {"agree": 2, "disagree": 0}, "on_each_pair's_order": {"agree": 0, "disagree": 0, "too_close_to_tell": 1}, "mean_difference": -0.01, "mean_absolute_difference_as_percent_of_the_mean_size": 0.5, "mean_absolute_difference_in_changes_between_members_as_percent_of_their_mean_size": 20.0}, "PBEsol against r²SCAN": {"on_each_member's_sign": {"agree": 2, "disagree": 0}, "on_each_pair's_order": {"agree": 0, "disagree": 0, "too_close_to_tell": 1}, "mean_difference": -0.005, "mean_absolute_difference_as_percent_of_the_mean_size": 0.2, "mean_absolute_difference_in_changes_between_members_as_percent_of_their_mean_size": 10.0}}}, {"quantity": "shift from the substrate's own line, of a surface atom that the species has changed, in eV", "methods_and_checks": ["Plane-wave PAW DFT in VASP 6.6.1, as the difference of total energies with and without a core hole, corrected on a surface for the hole's periodic images. Each functional takes the same structure, which r²SCAN+rVV10 in our DFT code relaxed, mostly from a learned potential's proposal. Each element's binding energies are tied to one measured line, so the functionals' agreement on their size shows little, and it's their changes between members that test them. The runs have a frozen core, and on our test molecules r²SCAN's 2p shifts of Al, Si, P and S were on average 6 to 7% larger than all-electron PySCF's, by up to 0.6 eV, and some metals' were off by as large a share or more. A small shift whose initial- and final-state parts nearly cancel can be off by a larger one. A member with unlike atoms of an element gives the sort that its note names. Unless the quantity names an element, that atom can be of another element from one member to the next, as the one that binds comes first. Outside metals each face has its own zero, its vacuum level, so a change of binding energy between faces includes that of their potentials, and spectra wouldn't show it as it stands. Members can differ in their site and coverage, and their own records have the known errors."], "members": [{"member": "bare monoclinic HfO₂(-111)", "note": "4f7/2 of surface Hf bonded to 6 O, and to Cl of the species; its sort is unchecked against measurements", "r²SCAN": 0.15, "HSE06": 0.17, "PBEsol": 0.12}, {"member": "hydroxylated monoclinic HfO₂(-111), with 2.3 terminal OH and 2.3 bridging OH per nm²", "note": "4f7/2 of surface Hf bonded to 6 O, and to Cl of the species; its own record has a doubt; its sort is unchecked against measurements", "r²SCAN": 0.06, "HSE06": 0.07, "PBEsol": 0.05}], "agreement": {"margin": 0.1, "all methods": {"on_each_member's_sign": {"agree": 1, "disagree": 0, "too_close_to_tell": 1}, "on_each_pair's_order": {"agree": 0, "disagree": 0, "too_close_to_tell": 1}}, "HSE06 against r²SCAN": {"on_each_member's_sign": {"agree": 1, "disagree": 0, "too_close_to_tell": 1}, "on_each_pair's_order": {"agree": 0, "disagree": 0, "too_close_to_tell": 1}, "mean_difference": 0.015, "mean_absolute_difference_as_percent_of_the_mean_size": 14.3, "mean_absolute_difference_in_changes_between_members_as_percent_of_their_mean_size": null}, "PBEsol against r²SCAN": {"on_each_member's_sign": {"agree": 1, "disagree": 0, "too_close_to_tell": 1}, "on_each_pair's_order": {"agree": 0, "disagree": 0, "too_close_to_tell": 1}, "mean_difference": -0.02, "mean_absolute_difference_as_percent_of_the_mean_size": 19.0, "mean_absolute_difference_in_changes_between_members_as_percent_of_their_mean_size": null}}}]}